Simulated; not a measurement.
{"film": "Ru", "face": "Ru(0001)", "precursor": "Ru(EtCp)2", "co_reactants": ["NH3", "H2"], "abbreviations": {"EtCpH": "1-ethylcyclopentadiene, C7H10", "EtCp": "ethylcyclopentadienyl, C7H9"}, "about": "A calculated cycle of thermal atomic layer deposition (ALD), in growth on one face of the film itself, so it says nothing of nucleation on another material. Its values are calculated, and use a measurement only where they say so. The precursor and the process may never have been tried, and volatility wasn't calculated. * marks an adsorbed species, (g) a gas and (s) a solid. Formulas show which atoms are joined, and no multiple bonds.", "caveat": "In rev-vdW-DF2's tests of this slab with Cl, CO and an adatom, a finer k-mesh than the energies' moved an energy of adsorption by up to 0.01 eV (0.5%), a wider cell (where the site was the same) by 0.01 eV (0.6%), and more held layers by 0.07 eV (3.3%), where the percentages are of those energies' mean size.", "series": ["Thermal ALD on Ru(0001) with NH3 and then H2, in which the metal's precursor changes", "Thermal ALD on Ru(0001) from Ru(EtCp)2, in which the co-reactant changes", "Thermal ALD from Ru(EtCp)2 and NH3 and then H2, in which the film or its face changes"], "conditions": "Ru(EtCp)2 at 10 Pa for 2 s, then NH3 at 100 Pa for 10 s, then H2 at 100 Pa for 10 s, each followed by 5 s in vacuum.", "method": {"slab": "The slab was cut from the crystal at rev-vdW-DF2's lattice (a = 2.711, c = 4.276 Å), and is 6.4 Å thick, with its lowest 50% of atoms held.", "dft": "Plane-wave PAW DFT in our DFT code. Each adsorbed fragment and each step was calculated alone on a slab about 11 to 14 Å wide. Learned potentials proposed poses and paths, and rev-vdW-DF2 gave the structures and the adsorbates' harmonic vibrations. r²SCAN+rVV10, optB88-vdW and RPBE are single points on those. optB88-vdW is close kin to rev-vdW-DF2, so their agreement shows little. RPBE has no dispersion, and can leave a molecule unbound on those structures, which acts as a false barrier to its landing, so its kinetics means little for bulky precursors.", "network": "The steps were listed by rule: the loss of each ligand, the scissions of small fragments, chosen transfers of H and of ligands, and the ways to volatile products. A step outside that list may be faster. A metal complex or silane that any of our cycles doses is taken only in the pose in which it lands, even where a step makes it on the face. Some have a form that is lower by 0.2 to about 2 eV, so such a step can be far too slow. A larger ligand breaks down only by the one or two routes that a rough search with the learned potential PET-MAD found easiest, and takes H in one order. That choice matters: for one Ru precursor, adding other cycles' carbon fragments cut the growth 7 to 600 times, and the precursor's own deposition thousands of times.", "rates": "Harmonic transition-state theory, on the adsorbates' own modes less a saddle's lowest, with those under 50 cm⁻¹ raised to that, and ideal gases with their full entropy. There's no tunnelling, and equivalent paths count once. Diffusion and a molecule's landing in its adsorbed state are assumed to have no barrier. An atom joins or leaves a solid, with no barrier, as a bare adatom. On a flat face a lone one usually lies well above the solid, so the last ligand may leave more easily at a real step or island. A metal atom can also do so with one of the face's O, as at a kink, and in a further run with one halogen. Either can give etching, which may or may not be real. Where DFT's layers of a compound film's own elements, or of Al or Zn, gather into islands, atoms also pass straight between those and the solids, which can speed etching as well as growth, though a step's values are a lone adatom's. Other atoms first have to leave theirs.", "simulation": "Our own mean-field rate equations, with 15 sites a nm² and nothing fitted to measurements, ran from the clean face for up to 100 cycles. Residues can go on building up for thousands, so even a growth that isn't marked as still changing may later fall, or stop. By-products never return, one with a metal, Si or B but no C or H leaves no faster than its vapour pressure in that functional allows (where it isn't also a reactant, and the calculated solids and 100 Pa of O2 can make it up; RPBE's is often many powers of ten above the others', and can give false etching), and the face keeps its structure. In a cycle, residues stay on top and block the face, and a solid that their chemical potentials favour is only noted. The precursor was also run by itself, on the steps that all its cycles on this face share, and once more with its metal's carbides, nitrides, oxides and phosphides free to grow and one atomic layer of the film within reach. Any carbon of its own can also become graphite, with no barrier, in a third such run, and in no other. In those three its own O, and its N except on a nitride, are crowded as its other fragments are. No other solid has a surface of its own, so the model can miss the growth of an oxide that ends a real window. The cycles ended sooner only where they repeated exactly, or were very slow to integrate. Any others are marked as still changing if their deposit varied by over 5% plus 0.005 atoms a nm² in the last 30, unless they swing. A swing's mean can depend on the time steps. Bare foreign adatoms that are under 1e-20 a site name no solid, unless the face also holds islands of them, or bare carbon chains.", "crowding": "A fragment's binding weakens as in DFT's layers of it, or of one with the same two or more atoms other than H, and steeply beyond the densest, which a small cell can make too sharp for a large ligand. Any other, and NH3, is raised by the layer's spreading pressure times its van der Waals footprint, and if it's volatile by at most its binding. Any attraction in DFT's layers is left out, unless single atoms gather into islands. A gas with a calculated vapour pressure counts as volatile above 1e-4 Pa, a sharp switch that can itself start or stop the growth. Only this cycle's own layers lend their curves, so another cycle on this face may crowd the same fragment differently. A molecule that may lie on top of the layer takes almost no room, so one that evaporates slowly can pile up past a layer. A metal complex's saddle is raised as its reactants are, and any other by the mean of its two sides. There are no hydrogen bonds between unlike species, so NH3 and H2O are hindered too much. In 5678 of our rev-vdW-DF2 calculations of a fragment or a saddle in a layer of another, made after this rule was chosen, the mean rise was 0.52 eV, and 0.80 eV by this rule, whose mean error was 0.50 eV (77% of the rises' mean size). 40% of those layers were of O, CO, Cl or F, and 75% on pure metals. A full layer can jam, since a step's products need their whole size in it, which can give a false lack of growth. Growth can be very sensitive to those sizes: making one residue 7% smaller cut one cycle's a hundredfold, and giving fragments that differ only in H their own sizes, in place of one, moved some onsets by over 200 K, in several functionals alike. The model also assumes that H crowds only H, that bare metal atoms crowd only each other, that a co-reactant's own O, N, halogen, Si, B, Al or Zn species crowd only each other (but for O beside a halide or oxide precursor), and that all the rest crowd each other. In DFT's layers those groups do crowd each other. The assumption stands in for a real layer's defects and for reactions on top of it, so the groups' amounts can add up to more than a real face holds. One further run has a single group. Where a layer was calculated in two cells, and its lone fragment binds more strongly in the wider one than in the narrower, that gain is left out, as is any smaller repulsion."}, "checks_against_measurements": ["This model missed our pass mark against published processes (70% of each outcome right, and temperatures within 50 K, better than guessing their median and 75% in order). So did an earlier version, whose cases guided its changes. It ran at its own doses, on flat faces, and is fitted to no case, but wasn't built blind to any. Growth counted, self-limited or not, at any temperature that the paper tried, unless one foreign solid stayed favoured. The figures are rev-vdW-DF2's. Its new cases are too few for a pass. Of 6 processes that grew the metal, it grew it in 3, but all of those are just old cases with one more dose. In 6 that grew an oxide or a nitride, it grew no metal, but nothing else either. For 7 precursors, its temperatures of decomposition were a mean 219 K from the published ones (42% of the absolute temperature; +162 K with its sign), or 120 K (23%; +40 K) if their carbon can become graphite, against 85 K for guessing their median. Many of the published ones are only upper bounds, and one is disputed. On the old cases, which are no test of the changes, it grew the metal in 19 of the 24 that did (RPBE in 4, and rev-vdW-DF2 in 2 if every adsorbate crowds every other), and wrongly in 3 of the 11 that didn't. It was off by 78 K (16%; +58 K) in 18 lowest reported temperatures of growth, against 47 K for guessing, and by 267 K (50%; +255 K) in 8 of decomposition, or 126 K (24%; +37 K) with graphite, against 86 K. Temperatures outside 50 to 650 °C count as those ends, and without graphite 9 of the 15 precursors didn't decompose below 650 °C. Most of the processes that grew the metal burn the ligands of Ru, Rh or Ir, and none confirms the model's growth from a chloride, or of a silicide or an aluminide.", "Against the tabulated enthalpies of 26 whole reactions of 12 precursors (halides, carbonyls and RuO₄), for each molecule of precursor, the mean absolute error was 1.57 eV (47% of the mean size) in rev-vdW-DF2, 1.59 (47%) in r²SCAN+rVV10, 1.94 (57%) in optB88-vdW and 1.76 (52%) in RPBE. Every one was too far uphill in every method, so the methods' spread doesn't show this error. VASP repeated three of them in all but RPBE, and was a further 0.05 to 0.36 eV uphill (2% to 13% of the error). In rev-vdW-DF2, 93 differences between them of over 0.3 eV (5.1 on average) were 15% off, and 95% had the right sign. So rev-vdW-DF2 missed our pass mark (0.5 eV and 15%). For 3 that burn two precursors' ligands, the mean absolute error was 5.53 eV (8.9% of the mean size) in rev-vdW-DF2, 4.46 (7.1%) in r²SCAN+rVV10, 5.67 (9.1%) in optB88-vdW and 4.88 (7.8%) in RPBE. So rev-vdW-DF2 missed our pass mark (the same).", "Against 15 barriers of small molecules on Ru, Rh, Ir and NiAl, derived from measurements (three are those of functionals that match molecular beams, one of them RPBE), the mean absolute error was 0.41 eV (46% of the mean size) in rev-vdW-DF2, 0.50 (55%) in r²SCAN+rVV10, 0.35 (39%) in optB88-vdW and 0.16 (18%) in RPBE. On average rev-vdW-DF2 put the 7 from the gas 0.56 eV (77%) too low, the 5 splittings on the surface 0.29 eV (31%) too low and the 3 recombinations 0.28 eV (22%) too high. In rev-vdW-DF2, 29 differences between them of over 0.2 eV (0.87 on average) were 58% off, and 86% had the right sign. So rev-vdW-DF2 missed our pass mark (0.2 eV and 25%, with differences under 50% off and 85% right in sign). RPBE met it. Trends between faces are barely tested. No measured case had a halogen, a precursor or a large ligand, or was on Mo or a silicide.", "Against 9 binding energies of H, O and small molecules on Ru, Rh and Ir, derived from measurements, the mean absolute error was 0.33 eV (29% of the mean size) in rev-vdW-DF2, 0.49 (43%) in r²SCAN+rVV10, 0.33 (29%) in optB88-vdW and 0.29 (25%) in RPBE. In rev-vdW-DF2, all of them were too strong. RPBE's error is mostly that of NH₃ and two alkanes, which it binds too weakly or not at all. In rev-vdW-DF2, 7 differences between them of over 0.2 eV (0.61 on average) were 25% off, and 100% had the right sign. So rev-vdW-DF2 missed our pass mark (0.2 eV and 25%, with differences under 50% off and 85% right in sign). Trends between faces are barely tested. No measured case had a halogen, a precursor or a large ligand, or was on Mo or a compound."], "this_network": {"fragments": 65, "steps": {"with a saddle": 86, "with an estimated top": 1}, "layers": 12}, "how_steps_are_given": "Each functional's list is the reaction energy and the barrier (electronic, in eV), and log10 of the rate constant per second at 200, 300 and 400 °C. All are for the bare face, and count from reactants that lie apart, so crowding changes them. A rate is the constant times each reactant's coverage, and a landing's is for one site at its dose's pressure. The bonds and the prefactor are rev-vdW-DF2's, and the prefactor goes with the electronic barrier at 300 °C. The lists of fastest steps rank only scissions, chosen transfers and desorption, and not additions or most other reverse steps, which may be faster.", "cycle": {"simulation": "rev-vdW-DF2's at 400 °C", "outcome": "self-limited growth, with solid C favoured", "its last cycle's balance for each Ru atom, to two figures, without traces but with side reactions, which an endless supply of gas can make huge": "Ru(EtCp)2(g) + 13 NH3(g) → Ru(s) + 13 HCN(g) + 21 H2(g) + 0.11 N2(g) + 0.82 CH4(g)", "route": "One closed route along that cycle's net flows, for one unit of Ru. Others run beside it, so its net reaction needn't be the balance. On balance this route takes up no H2.", "net": {"reaction": "Ru(EtCp)2(g) + 14 NH3(g) → Ru(s) + 14 HCN(g) + 23 H2(g)", "electronic energy, and free energy at 200, 300 and 400 °C with each gas at 1 bar, in eV": {"rev-vdW-DF2": [30.83, 11.3, 8.34, 5.32], "r²SCAN+rVV10": [34.35, 14.82, 11.86, 8.84], "optB88-vdW": [29.25, 9.71, 6.76, 3.74], "RPBE": [28.82, 9.28, 6.33, 3.31]}, "agreement": "The functionals agree on the sign at 300 °C, where they differ by up to 5.53 eV, or 66% of its mean size.", "by_other_methods": {"about": "Enthalpy at 298 K, partly from measurement. The gases and the solid's free atoms are in each method, in Gaussians, with rev-vdW-DF2's vibrations. The atoms condense by their elements' measured enthalpies of sublimation (CRC Handbook, 2000), and a compound forms from its elements in rev-vdW-DF2. It has no spin–orbit coupling, whose lowering of a heavy atom would put deposition further downhill. No rate or simulation uses it. Against the tabulated enthalpies of 12 reductions of gaseous halides and oxides by H₂, the mean absolute error was 0.46 eV (20% of the mean size) in ωB97M-V, 0.55 (23%) in ωB97M(2) and 0.35 (15%) in CCSD(T). So ωB97M-V missed our pass mark (0.5 eV and 15%). On the 26 reactions by which the slabs' methods were checked, the mean absolute error was 0.72 eV (21% of the mean size) in ωB97M-V, 0.85 (25%) in ωB97M(2) and 0.32 (9.4%) in CCSD(T). On the 3 that burn ligands, the mean absolute error was 1.68 eV (2.7% of the mean size) in ωB97M-V, 1.68 (2.7%) in ωB97M(2) and 0.32 (2.1%) in CCSD(T) (on the 1 that gave a value). No scored case had Rh or Ir.", "enthalpy_at_25_°C_eV": {"CCSD(T)": 24.71, "ωB97M-V": 26.39, "ωB97M(2)": 25.86}}}, "doses": [{"dose": "Ru(EtCp)2", "sum": "Ru(EtCp)2(g) → Ru(s) + 2 CCHCHC(C)CHC* + 6 H2(g)", "steps": [{"step": "Ru(EtCp)2(g) → Ru(EtCp)2*", "rev-vdW-DF2": [-1.45, 0.0, 3.7, 3.6, 3.6], "r²SCAN+rVV10": [-1.83, 0.0, 3.7, 3.6, 3.6], "optB88-vdW": [-1.45, 0.0, 3.7, 3.6, 3.6], "RPBE": [0.58, 0.58, -7.1, -5.9, -5.1]}, {"step": "Ru(EtCp)2* → Ru(cyclo[C(CHCH3)CHCHCHCH])(EtCp)* + H*", "rev-vdW-DF2": [-2.03, 0.39, 10.0, 10.5, 10.9], "r²SCAN+rVV10": [-2.22, 0.37, 10.3, 10.8, 11.1], "optB88-vdW": [-1.85, 0.52, 8.6, 9.4, 10.0], "RPBE": [-0.9, 0.7, 6.8, 7.9, 8.7], "bonds_at_the_saddle": "C–H 1.45 Å", "log10_prefactor": 14.0}, {"step": "Ru(cyclo[C(CHCH3)CHCHCHCH])(EtCp)* → Ru(EtCp)* + cyclo[C(CHCH3)CHCHCHCH]*", "rev-vdW-DF2": [-0.86, 0.1, 12.1, 12.3, 12.5], "r²SCAN+rVV10": [-0.89, 0.13, 11.8, 12.1, 12.3], "optB88-vdW": [-0.93, 0.07, 12.5, 12.7, 12.8], "RPBE": [-1.11, 0.18, 11.3, 11.6, 11.9], "bonds_at_the_saddle": "Ru–C 2.59 Å", "log10_prefactor": 13.2}, {"step": "Ru(EtCp)* → Ru(cyclo[C(CHCH3)CHCHCHCH])* + H*", "rev-vdW-DF2": [-0.16, 0.72, 6.3, 7.3, 8.1], "r²SCAN+rVV10": [-0.23, 0.71, 6.4, 7.4, 8.2], "optB88-vdW": [0.09, 0.83, 5.1, 6.3, 7.2], "RPBE": [0.87, 1.09, 2.3, 4.0, 5.3], "bonds_at_the_saddle": "C–H 1.62 Å", "log10_prefactor": 13.6}, {"step": "Ru(cyclo[C(CHCH3)CHCHCHCH])* → Ru* + cyclo[C(CHCH3)CHCHCHCH]*", "rev-vdW-DF2": [-0.47, 0.45, 7.8, 8.7, 9.4], "r²SCAN+rVV10": [-0.49, 0.44, 8.0, 8.9, 9.5], "optB88-vdW": [-0.51, 0.43, 8.1, 8.9, 9.6], "RPBE": [-0.56, 0.45, 7.9, 8.8, 9.4], "bonds_at_the_saddle": "Ru–C 2.54 Å", "log10_prefactor": 12.7}, {"step": "cyclo[C(CHCH3)CHCHCHCH]* → cyclo[C(CHCH2)CHCHCHCH]* + H*", "times": "2", "rev-vdW-DF2": [-0.41, 0.56, 8.0, 8.8, 9.4], "r²SCAN+rVV10": [-0.52, 0.54, 8.2, 9.0, 9.6], "optB88-vdW": [-0.26, 0.66, 6.9, 7.9, 8.7], "RPBE": [-0.18, 0.69, 6.5, 7.6, 8.4], "bonds_at_the_saddle": "C–H 1.38 Å", "log10_prefactor": 13.7}, {"step": "cyclo[C(CHCH2)CHCHCHCH]* → cyclo[C(CHCH)CHCHCHCH]* + H*", "times": "2", "rev-vdW-DF2": [-0.18, 0.42, 9.8, 10.3, 10.7], "r²SCAN+rVV10": [-0.22, 0.42, 9.8, 10.4, 10.8], "optB88-vdW": [-0.1, 0.49, 9.0, 9.7, 10.2], "RPBE": [-0.09, 0.5, 8.9, 9.6, 10.1], "bonds_at_the_saddle": "C–H 1.59 Å", "log10_prefactor": 14.0}, {"step": "cyclo[C(CHCH)CHCHCHCH]* → cyclo[C(CHC)CHCHCHCH]* + H*", "times": "2", "rev-vdW-DF2": [-0.24, 0.36, 10.5, 11.0, 11.4], "r²SCAN+rVV10": [-0.29, 0.35, 10.5, 11.0, 11.4], "optB88-vdW": [-0.18, 0.4, 10.0, 10.6, 11.0], "RPBE": [-0.21, 0.38, 10.2, 10.8, 11.2], "bonds_at_the_saddle": "C–H 1.61 Å", "log10_prefactor": 14.1}, {"step": "cyclo[C(CHC)CHCHCHCH]* → CHCHCHC(CH)CHC*", "times": "2", "rev-vdW-DF2": [0.29, 0.95, 3.1, 4.8, 6.0], "r²SCAN+rVV10": [0.22, 1.0, 2.5, 4.3, 5.5], "optB88-vdW": [0.44, 1.01, 2.5, 4.2, 5.5], "RPBE": [0.43, 1.0, 2.5, 4.3, 5.5], "bonds_at_the_saddle": "C–C 1.99 Å", "log10_prefactor": 13.1}, {"step": "CHCHCHC(CH)CHC* → CCHCHC(CH)CHC* + H*", "times": "2", "rev-vdW-DF2": [-0.34, 0.25, 11.5, 11.8, 12.1], "r²SCAN+rVV10": [-0.38, 0.25, 11.5, 11.8, 12.1], "optB88-vdW": [-0.31, 0.27, 11.2, 11.6, 11.9], "RPBE": [-0.33, 0.25, 11.4, 11.8, 12.0], "bonds_at_the_saddle": "C–H 1.60 Å", "log10_prefactor": 14.0}, {"step": "CCHCHC(CH)CHC* → CCHCHC(C)CHC* + H*", "times": "2", "rev-vdW-DF2": [-0.23, 0.34, 10.6, 11.2, 11.6], "r²SCAN+rVV10": [-0.27, 0.39, 10.1, 10.7, 11.2], "optB88-vdW": [-0.18, 0.29, 11.2, 11.6, 12.0], "RPBE": [-0.19, 0.18, 12.4, 12.6, 12.8], "bonds_at_the_saddle": "C–H 1.61 Å", "log10_prefactor": 14.2}, {"step": "2 H* → H2*, with no saddle by assumption", "times": "6", "note": "Many starts of H2* fell apart as they relaxed on the learned potential PET-MAD, so the simulation lets it split and rejoin with no saddle, beside any path that has one. DFT didn't test that.", "reaction_energy_eV": {"rev-vdW-DF2": 0.71, "r²SCAN+rVV10": 0.77, "optB88-vdW": 0.67, "RPBE": 0.66}}, {"step": "H2* → H2(g)", "times": "6", "rev-vdW-DF2": [0.52, 0.52, 9.1, 9.9, 10.5], "r²SCAN+rVV10": [0.69, 0.69, 7.3, 8.5, 9.3], "optB88-vdW": [0.44, 0.44, 9.9, 10.6, 11.1], "RPBE": [0.28, 0.28, 11.6, 12.0, 12.3], "log10_prefactor": 14.5}, {"step": "Ru* → Ru(s)", "reaction_energy_eV": {"rev-vdW-DF2": -1.34, "r²SCAN+rVV10": -1.37, "optB88-vdW": -1.26, "RPBE": -1.24}}]}, {"dose": "NH3", "sum": "2 CCHCHC(C)CHC* + 14 NH3(g) → 14 HCN(g) + 17 H2(g)", "steps": [{"step": "CCHCHC(C)CHC* → CCHCHCCHC* + C*", "times": "2", "rev-vdW-DF2": [-0.17, 0.99, 3.0, 4.8, 6.1], "r²SCAN+rVV10": [-0.28, 1.05, 2.4, 4.3, 5.7], "optB88-vdW": [-0.17, 0.9, 4.0, 5.6, 6.8], "RPBE": [-0.19, 0.83, 4.7, 6.3, 7.3], "bonds_at_the_saddle": "C–C 2.16 Å", "log10_prefactor": 13.5}, {"step": "CCHCHCCHC* → CCHCHC* + CHC*", "times": "2", "rev-vdW-DF2": [-0.03, 1.11, 2.3, 4.3, 5.7], "r²SCAN+rVV10": [-0.11, 1.12, 2.2, 4.2, 5.6], "optB88-vdW": [0.01, 1.16, 1.7, 3.8, 5.3], "RPBE": [-0.05, 1.13, 2.1, 4.1, 5.6], "bonds_at_the_saddle": "C–C 1.89 Å", "log10_prefactor": 14.0}, {"step": "CCHCHC* → CHCHC* + C*", "times": "2", "rev-vdW-DF2": [0.28, 1.3, -0.4, 1.9, 3.6], "r²SCAN+rVV10": [0.14, 1.3, -0.4, 2.0, 3.6], "optB88-vdW": [0.3, 1.33, -0.7, 1.7, 3.4], "RPBE": [0.34, 1.35, -1.0, 1.5, 3.2], "bonds_at_the_saddle": "C–C 2.00 Å", "log10_prefactor": 13.4}, {"step": "CHCHC* → CCHC* + H*", "times": "2", "rev-vdW-DF2": [0.09, 0.65, 7.6, 8.6, 9.3], "r²SCAN+rVV10": [0.06, 0.66, 7.5, 8.5, 9.2], "optB88-vdW": [0.17, 0.73, 6.7, 7.9, 8.7], "RPBE": [0.14, 0.7, 7.0, 8.1, 8.9], "bonds_at_the_saddle": "C–H 1.67 Å", "log10_prefactor": 14.3}, {"step": "CCHC* → CHC* + C*", "times": "2", "rev-vdW-DF2": [-0.33, 0.91, 4.3, 5.9, 7.1], "r²SCAN+rVV10": [-0.47, 0.86, 4.7, 6.3, 7.4], "optB88-vdW": [-0.3, 0.95, 3.9, 5.6, 6.8], "RPBE": [-0.27, 0.96, 3.7, 5.5, 6.7], "bonds_at_the_saddle": "C–C 1.90 Å", "log10_prefactor": 13.9}, {"step": "NH3(g) → NH3*", "times": "14", "rev-vdW-DF2": [-1.19, 0.0, 5.3, 5.2, 5.2], "r²SCAN+rVV10": [-1.3, 0.0, 5.3, 5.2, 5.2], "optB88-vdW": [-1.17, 0.0, 5.3, 5.2, 5.2], "RPBE": [-0.64, 0.0, 5.3, 5.2, 5.2]}, {"step": "CHC* → CH* + C*", "times": "4", "rev-vdW-DF2": [-0.3, 1.04, 2.1, 3.9, 5.3], "r²SCAN+rVV10": [-0.41, 1.07, 1.8, 3.7, 5.1], "optB88-vdW": [-0.32, 1.03, 2.2, 4.0, 5.4], "RPBE": [-0.26, 1.05, 2.0, 3.9, 5.2], "bonds_at_the_saddle": "C–C 2.12 Å", "log10_prefactor": 13.1}, {"step": "CH* → C* + H*", "times": "4", "rev-vdW-DF2": [0.05, 0.84, 5.2, 6.6, 7.6], "r²SCAN+rVV10": [-0.04, 0.82, 5.4, 6.8, 7.8], "optB88-vdW": [0.11, 0.9, 4.6, 6.1, 7.2], "RPBE": [0.12, 0.9, 4.7, 6.2, 7.2], "bonds_at_the_saddle": "C–H 1.62 Å", "log10_prefactor": 14.1}, {"step": "NH3* + N* → NH2* + NH*", "times": "14", "rev-vdW-DF2": [0.0, 1.21, 0.8, 2.8, 4.2], "r²SCAN+rVV10": [0.01, 1.29, 0.1, 2.2, 3.6], "optB88-vdW": [0.01, 1.22, 0.8, 2.8, 4.2], "RPBE": [0.14, 1.29, 0.0, 2.1, 3.6], "bonds_at_the_saddle": "N–H 1.17 Å, N–H 1.58 Å", "log10_prefactor": 13.5}, {"step": "NH2* → NH* + H*", "times": "14", "rev-vdW-DF2": [-0.68, 0.69, 7.2, 8.2, 9.0], "r²SCAN+rVV10": [-0.77, 0.69, 7.2, 8.2, 9.0], "optB88-vdW": [-0.62, 0.75, 6.6, 7.7, 8.5], "RPBE": [-0.55, 0.79, 6.1, 7.3, 8.2], "bonds_at_the_saddle": "N–H 1.36 Å", "log10_prefactor": 14.3}, {"step": "NH* → H* + N*", "times": "28", "rev-vdW-DF2": [-0.18, 1.07, 3.3, 5.1, 6.3], "r²SCAN+rVV10": [-0.25, 1.1, 3.0, 4.8, 6.1], "optB88-vdW": [-0.13, 1.12, 2.9, 4.7, 6.0], "RPBE": [-0.15, 1.09, 3.2, 5.0, 6.2], "bonds_at_the_saddle": "N–H 1.44 Å", "log10_prefactor": 14.5}, {"step": "C* + N* → CN*", "times": "14", "rev-vdW-DF2": [0.95, 2.32, -10.8, -6.6, -3.6], "r²SCAN+rVV10": [1.06, 2.52, -13.0, -8.4, -5.1], "optB88-vdW": [0.9, 2.32, -10.9, -6.6, -3.6], "RPBE": [0.79, 2.24, -10.0, -5.8, -2.9], "bonds_at_the_saddle": "C–N 1.90 Å", "log10_prefactor": 13.8}, {"step": "CN* + H* → HCN*", "times": "14", "rev-vdW-DF2": [0.1, 0.85, 4.3, 5.9, 7.0], "r²SCAN+rVV10": [0.2, 0.9, 3.7, 5.4, 6.6], "optB88-vdW": [0.11, 0.86, 4.2, 5.8, 6.9], "RPBE": [0.16, 0.84, 4.4, 6.0, 7.1], "bonds_at_the_saddle": "C–H 1.47 Å", "log10_prefactor": 13.4}, {"step": "HCN* → HCN(g)", "times": "14", "rev-vdW-DF2": [2.05, 2.05, -4.6, -0.9, 1.7], "r²SCAN+rVV10": [2.3, 2.3, -7.3, -3.1, -0.2], "optB88-vdW": [1.86, 1.86, -2.7, 0.7, 3.1], "RPBE": [1.21, 1.21, 4.3, 6.4, 8.0], "log10_prefactor": 17.1}, {"step": "2 H* → H2*, with no saddle by assumption", "times": "17", "values": "as above"}, {"step": "H2* → H2(g)", "times": "17", "values": "as above"}]}]}, "competing_reactions": {"fastest_steps_of_each_reactant_and_ligand": {"Ru(EtCp)2*": [{"step": "Ru(EtCp)2* → Ru(cyclo[C(CHCH3)CHCHCHCH])(EtCp)* + H*", "values": "as above"}, {"step": "Ru(EtCp)2* → Ru(EtCp)2(g)", "rev-vdW-DF2": [1.45, 1.45, 2.1, 4.8, 6.7], "r²SCAN+rVV10": [1.83, 1.83, -1.9, 1.5, 3.8], "optB88-vdW": [1.45, 1.45, 2.1, 4.8, 6.6], "RPBE": [-0.58, 0.0, 13.0, 13.1, 13.1], "log10_prefactor": 17.6}, {"step": "Ru(EtCp)2* → Ru(EtCp)* + (EtCp)*", "rev-vdW-DF2": [-2.26, 1.25, 0.6, 2.7, 4.2], "r²SCAN+rVV10": [-2.43, 1.25, 0.6, 2.8, 4.3], "optB88-vdW": [-2.22, 1.31, 0.0, 2.2, 3.8], "RPBE": [-1.53, 1.61, -3.2, -0.4, 1.6], "bonds_at_the_saddle": "Ru–C 2.23 Å", "log10_prefactor": 13.7}], "NH3*": [{"step": "NH3* → NH3(g)", "rev-vdW-DF2": [1.19, 1.19, 3.7, 5.6, 7.0], "r²SCAN+rVV10": [1.3, 1.3, 2.4, 4.6, 6.1], "optB88-vdW": [1.17, 1.17, 3.9, 5.8, 7.2], "RPBE": [0.64, 0.64, 9.5, 10.4, 11.1], "log10_prefactor": 16.1}, {"step": "NH3* → NH2* + H*", "rev-vdW-DF2": [-0.18, 1.21, 1.0, 3.0, 4.4], "r²SCAN+rVV10": [-0.24, 1.24, 0.7, 2.8, 4.2], "optB88-vdW": [-0.12, 1.27, 0.4, 2.5, 3.9], "RPBE": [-0.01, 1.36, -0.6, 1.7, 3.2], "bonds_at_the_saddle": "N–H 1.42 Å", "log10_prefactor": 13.7}, {"step": "NH3* + N* → NH2* + NH*", "values": "as above"}], "H2*": [{"step": "H2* → 2 H*", "rev-vdW-DF2": [-0.71, 0.04, 13.0, 13.1, 13.1], "r²SCAN+rVV10": [-0.77, 0.02, 13.0, 13.1, 13.1], "optB88-vdW": [-0.67, 0.05, 13.0, 13.1, 13.1], "RPBE": [-0.66, 0.04, 13.0, 13.1, 13.1], "bonds_at_the_saddle": "H–H 1.18 Å", "log10_prefactor": 13.4}, {"step": "H2* → H2(g)", "values": "as above"}], "(EtCp)*": [{"step": "(EtCp)* → cyclo[C(CHCH3)CHCHCHCH]* + H*", "rev-vdW-DF2": [-0.63, 0.17, 12.1, 12.3, 12.4], "r²SCAN+rVV10": [-0.68, 0.17, 12.1, 12.2, 12.4], "optB88-vdW": [-0.57, 0.24, 11.4, 11.7, 11.9], "RPBE": [-0.48, 0.24, 11.3, 11.6, 11.8], "bonds_at_the_saddle": "C–H 1.46 Å", "log10_prefactor": 13.7}]}, "the_precursor_alone": {"about": "One dose and purge of the precursor on the clean face at 400 °C, in rev-vdW-DF2's simulation.", "gases_given_off_less_taken_up_per_nm2": {"H2(g)": 7.3, "Ru(EtCp)2(g)": -1.3}, "left_on_each_nm2": {"CCHCHC*": 2.7, "CCHCHC(C)CHC*": 0.63, "CCHC*": 0.59, "CCHCHCCHC*": 0.1}, "one_of_its_routes": "Ru(EtCp)2(g) → Ru(s) + 2 CCHCHC(C)CHC* + 6 H2(g)", "steps": [{"step": "Ru(EtCp)2(g) → Ru(EtCp)2*", "values": "as above"}, {"step": "Ru(EtCp)2* → Ru(cyclo[C(CHCH3)CHCHCHCH])(EtCp)* + H*", "values": "as above"}, {"step": "Ru(cyclo[C(CHCH3)CHCHCHCH])(EtCp)* → Ru(EtCp)* + cyclo[C(CHCH3)CHCHCHCH]*", "values": "as above"}, {"step": "Ru(EtCp)* → Ru(cyclo[C(CHCH3)CHCHCHCH])* + H*", "values": "as above"}, {"step": "Ru(cyclo[C(CHCH3)CHCHCHCH])* → Ru* + cyclo[C(CHCH3)CHCHCHCH]*", "values": "as above"}, {"step": "cyclo[C(CHCH3)CHCHCHCH]* → cyclo[C(CHCH2)CHCHCHCH]* + H*", "times": "2", "values": "as above"}, {"step": "cyclo[C(CHCH2)CHCHCHCH]* → cyclo[C(CHCH)CHCHCHCH]* + H*", "times": "2", "values": "as above"}, {"step": "cyclo[C(CHCH)CHCHCHCH]* → cyclo[C(CHC)CHCHCHCH]* + H*", "times": "2", "values": "as above"}, {"step": "cyclo[C(CHC)CHCHCHCH]* → CHCHCHC(CH)CHC*", "times": "2", "values": "as above"}, {"step": "CHCHCHC(CH)CHC* → CCHCHC(CH)CHC* + H*", "times": "2", "values": "as above"}, {"step": "CCHCHC(CH)CHC* → CCHCHC(C)CHC* + H*", "times": "2", "values": "as above"}, {"step": "2 H* → H2*, with no saddle by assumption", "times": "6", "values": "as above"}, {"step": "H2* → H2(g)", "times": "6", "values": "as above"}, {"step": "Ru* → Ru(s)", "values": "as above"}]}, "by_thermodynamics": {"about": "Each reactant's most favourable overall reaction by itself or with the film, whatever its rate, among the calculated solids and this network's gases, by rev-vdW-DF2's free energy at 300 °C.", "Ru(EtCp)2": {"reaction": "Ru(EtCp)2(g) → Ru(s) + 19/2 C(s) + 9/2 CH4(g)", "electronic energy, and free energy at 200, 300 and 400 °C with each gas at 1 bar, in eV": {"rev-vdW-DF2": [-4.77, -7.06, -7.48, -7.89], "r²SCAN+rVV10": [-4.83, -7.13, -7.55, -7.95], "optB88-vdW": [-4.96, -7.26, -7.68, -8.08], "RPBE": [-3.83, -6.12, -6.54, -6.95]}, "agreement": "The functionals agree on the sign at 300 °C, where they differ by up to 1.14 eV, or 16% of its mean size."}, "NH3": {"reaction": "NH3(g) → 3/2 H2(g) + 1/2 N2(g)", "electronic energy, and free energy at 200, 300 and 400 °C with each gas at 1 bar, in eV": {"rev-vdW-DF2": [0.84, -0.01, -0.12, -0.24], "r²SCAN+rVV10": [0.99, 0.14, 0.03, -0.09], "optB88-vdW": [0.77, -0.08, -0.19, -0.31], "RPBE": [0.8, -0.05, -0.16, -0.28]}, "agreement": "The functionals disagree on the sign at 300 °C, where they differ by up to 0.22 eV, or 176% of its mean size."}, "H2": "none"}, "decomposition_in_the_gas": {"method": "Single points in Gaussian bases in our DFT code, on PBE0-D3(BJ) structures, for the single steps that a search with the learned potential OrbMol-v2 found likeliest. Saddles have transition-state theory's rates, and bonds that break without one a ceiling, from rejoining at every collision. The rates are for 10 Pa of the vapour in 100 Pa of N2, and are forward ones alone, so less is lost where the products rejoin. Surfaces, chains and routes of several steps aren't counted, and can be far faster. Against 5 measured rates of silanes' and aluminium alkyls' eliminations at high pressure, the rates were off by a mean factor of 18.1 in ωB97M-V, 19.8 in PBE0-D3(BJ) and 86.0 in r²SCAN-D4. As free-energy barriers, in ωB97M-V, 8 differences between them of over 0.2 eV (0.68 on average) were 29% off, and 100% had the right sign. So ωB97M-V missed our pass mark (tenfold, with differences under 50% off and 85% right in sign). No transition metal's rate was checked, nor the slowing at low pressure. These rates aren't in the simulation.", "Ru(EtCp)2": {"fastest_at_400_°C": "Ru(EtCp)2 → Ru(cyclo[C(CH2)CHCHCHCH])(EtCp) + CH3", "log10 of a ceiling on the calculated channels' forward rate per second at 200, 300 and 400 °C": {"ωB97M-V": [-18.3, -11.7, -7.0], "PBE0-D3(BJ)": [-16.8, -10.4, -5.9], "r²SCAN-D4": [-13.3, -7.5, -3.5], "ωB97M(2)": [-18.6, -11.9, -7.2], "CCSD(T)": [-17.8, -11.2, -6.6]}}, "NH3": {"fastest_at_400_°C": "NH3 → NH2 + H", "log10 of a ceiling on the calculated channels' forward rate per second at 200, 300 and 400 °C": {"ωB97M-V": [-38.2, -29.6, -23.6], "PBE0-D3(BJ)": [-36.8, -28.6, -22.7], "r²SCAN-D4": [-36.3, -28.1, -22.3], "ωB97M(2)": [-38.4, -29.8, -23.8], "CCSD(T)": [-37.9, -29.4, -23.5]}}, "H2": {"fastest_at_400_°C": "H2 → 2 H", "log10 of a ceiling on the calculated channels' forward rate per second at 200, 300 and 400 °C": {"ωB97M-V": [-39.8, -31.6, -25.8], "PBE0-D3(BJ)": [-38.0, -30.1, -24.5], "r²SCAN-D4": [-39.4, -31.3, -25.6], "ωB97M(2)": [-39.8, -31.6, -25.8], "CCSD(T)": [-40.2, -31.9, -26.1]}}}}, "simulated_growth": {"about": "Simulated every 25 °C. Growth is the metal's atoms a nm² in the last cycle, and counts from 0.15. It's unlimited, as in chemical vapour deposition, if it's over 30 or if a dose of the precursor by itself still deposits over a quarter as much after 200 to 1,900 s of it, on the shared steps, which lack any traps or routes that this cycle's add. That deposit may then still be changing, by tenfold or more. What one reactant deposits otherwise is named at about that share, and etching is a net loss of the metal. Such rates assume an endless supply of gas. Self-limited growth needn't be saturated, since the cycle may clear the residues that stop a reactant by itself. A window is where growth is self-limited, the metal's share of the deposit is within 9 at.% of the film's, the precursor doesn't go on depositing with its residues, and no foreign solid is named. One is named only if it's favoured at the end of every dose (in unlimited growth, of the precursor's), among the elements and the incomplete set of compounds, nearly all binary, that were calculated. The face also has to hold over one atom a nm² of each of its foreign elements, even if only in whole ligands, so a solid may be favoured within a window too. Of several, the one that gains most for each of its atoms is named, though another may be more stable. Wherever growth passed those tests as self-limited, up to five cycles were also run with the precursor's dose 100 times as long, and likewise with that of any co-reactant with Al or Zn. The precursor's part of a deposit is its metal, and that co-reactant's is all the rest. Unless that part was then under 4.5 atoms a nm², or under 7.5 times the usual growth, whole runs followed with the dose 10 and 100 times as long, and one that swings gives its mean. A rise from one length to the next is steep if each usual dose's length adds over 0.15 atoms a nm², and over a quarter of the usual growth. Growth doesn't count as self-limited where that part passes 45 atoms a nm² (80 for the precursor on a metal, with a co-reactant of Si or B, or with one of Al or Zn where the precursor alone deposits under 0.15) with or after a steep rise, even if it then levels off. Where the hundredfold dose gave under 45, but over 13.5 and over 22.5 times the usual growth, a dose 1,000 times as long was run too, which counts only if its own rise is steep. All those runs start from the clean face, which a longer dose can poison sooner, so a rise can be missed. The amounts are given up to 400 °C, and not for the further runs. All four functionals put every checked deposition from a halide, a carbonyl or RuO4 too far uphill, by about half of its enthalpy's mean size, so a lack of growth, or etching, may be false even where they agree.", "doubt": "The precursor's carbon has no sink in the model's main runs, so any that stays shuts the face, and limits the growth by assumption. A lack of deposition by the precursor alone, or a window's upper end, is therefore no sign that it's stable. In the other limit, if its carbon can also become graphite with no barrier, which may be too easy, the precursor alone first goes on depositing at 250 °C in rev-vdW-DF2. Only bare C atoms and chains become graphite, so any other fragments can jam the face, and delay that by over 100 K.", "rev-vdW-DF2": {"outcomes": {"50 to 350 °C": "no growth of Ru, with solid C favoured", "375 to 400 °C": "self-limited growth, with solid C favoured", "425 to 650 °C": "self-limited growth"}, "°C": [100, 150, 200, 250, 300, 350, 400], "Ru in a cycle": [0, 0, 0, 0, 0.011, 0.077, 1.1], "Ru from the precursor alone, with no sink for its carbon": [0, 0, 0, 0, 0, 0, 0], "Ru from the precursor alone, if its residues can form solids, and its carbon graphite, with no barrier": [0, 0, 0, 1.8, 3.1, 43, 700], "C left in broken ligands by its first dose": [18, 18, 18, 18, 18, 18, 18], "at_350_°C_where_the_cycles_give_no_growth": {"left_on_each_nm2": {"N*": 5.8, "CCHCHC*": 3.3, "CCHC*": 0.47, "C*": 0.21}, "most_limiting_step": "CH3* + H* → CH4*, in the dose and purge of H2. Its barrier on the bare face is 1.16 eV. Made ten times faster both ways, it raises the growth a few cycles later from 0.077 to 0.73, the most of 24 tried that pile up no residue. Over the last 20 of 200 more cycles the mean growth is 0.73 with that haste, and 0.077 without."}}, "r²SCAN+rVV10": {"outcomes": {"50 to 300 °C": "no growth of Ru, with solid C favoured", "325 to 425 °C": "self-limited growth, with solid C favoured", "450 to 650 °C": "self-limited growth"}, "°C": [100, 150, 200, 250, 300, 350, 400], "Ru in a cycle": [0, 0, 0, 0, 0.05, 0.37, 0.71], "Ru from the precursor alone, with no sink for its carbon": [0, 0, 0, 0, 0, 0, 0], "Ru from the precursor alone, if its residues can form solids, and its carbon graphite, with no barrier": [0, 0, 0, 1.6, 1.9, 4.8, 87], "C left in broken ligands by its first dose": [20, 19, 19, 19, 18, 18, 18], "at_300_°C_where_the_cycles_give_no_growth": {"left_on_each_nm2": {"N*": 5.6, "CCHCHC*": 4.0, "C*": 0.18, "CCHC*": 0.15}, "most_limiting_step": "CH3* + H* → CH4*, in the dose and purge of H2. Its barrier on the bare face is 1.28 eV. Made ten times faster both ways, it raises the growth a few cycles later from 0.05 to 1.2, the most of 20 tried that pile up no residue. Over the last 20 of 200 more cycles the mean growth is 1.2 with that haste, and 0.05 without."}}, "optB88-vdW": {"outcomes": {"50 to 325 °C": "no growth of Ru, with solid C favoured", "350 to 375 °C": "self-limited growth, with solid C favoured", "400 to 650 °C": "self-limited growth"}, "°C": [100, 150, 200, 250, 300, 350, 400], "Ru in a cycle": [0, 0, 0, 0, 0.064, 0.28, 1.1], "Ru from the precursor alone, with no sink for its carbon": [0, 0, 0, 0, 0, 0, 0], "Ru from the precursor alone, if its residues can form solids, and its carbon graphite, with no barrier": [0, 0, 0, 1.9, 3.5, 43, 640], "C left in broken ligands by its first dose": [18, 18, 18, 18, 17, 17, 15], "at_325_°C_where_the_cycles_give_no_growth": {"left_on_each_nm2": {"N*": 5.9, "CCHCHC*": 3.2, "C*": 0.52, "CCHC*": 0.22}, "most_limiting_step": "CH3* + H* → CH4*, in the dose and purge of H2. Its barrier on the bare face is 1.06 eV. Made ten times faster both ways, it raises the growth a few cycles later from 0.12 to 0.54, the most of 21 tried that pile up no residue. Over the last 20 of 200 more cycles the mean growth is 0.54 with that haste, and 0.12 without."}}, "RPBE": {"outcomes": {"50 to 650 °C": "no growth of Ru"}, "°C": [100, 150, 200, 250, 300, 350, 400], "Ru in a cycle": [0, 0, 0, 0, 0, 0, 0], "Ru from the precursor alone, with no sink for its carbon": [0, 0, 0, 0, 0, 0, 0], "Ru from the precursor alone, if its residues can form solids, and its carbon graphite, with no barrier": [0, 0, 0, 0, 0, 0, 0], "C left in broken ligands by its first dose": [0, 0, 0, 0, 0, 0, 0], "at_400_°C_where_the_cycles_give_no_growth": {"left_on_each_nm2": {"N*": 4.1}}}, "rev-vdW-DF2, if every adsorbate crowds every other": {"50 to 450 °C": "no growth of Ru, with solid C favoured", "475 °C": "self-limited growth, with solid C favoured", "500 to 650 °C": "self-limited growth"}}, "one_simulated_cycle": {"about": "Cycle 8 of rev-vdW-DF2's simulation at 400 °C, on each nm². Only the largest amounts are given.", "doses": [{"dose": "Ru(EtCp)2", "gases_given_off_less_taken_up": {"H2(g)": 5.4, "Ru(EtCp)2(g)": -1.1, "HCN(g)": 0.038}, "left_after_its_purge": {"N*": 4.0, "CCHCHC*": 2.7, "CCHCHC(C)CHC*": 0.62, "CCHC*": 0.6, "CCHCHCCHC*": 0.1}}, {"dose": "NH3", "gases_given_off_less_taken_up": {"H2(g)": 19, "NH3(g)": -14, "HCN(g)": 12, "N2(g)": 0.12}, "left_after_its_purge": {"N*": 4.8, "C*": 2.3, "CN*": 1.4, "CCHC*": 0.33, "C2*": 0.31, "CCHCHC*": 0.12}}, {"dose": "H2", "gases_given_off_less_taken_up": {"H2(g)": -2.7, "HCN(g)": 2.1, "CH4(g)": 0.88, "NH3(g)": 0.12}, "left_after_its_purge": {"N*": 4.0, "C*": 2.9}}]}, "simulated_window_up_to_400_°C": {"rev-vdW-DF2": "none", "r²SCAN+rVV10": "none", "optB88-vdW": "400 °C", "RPBE": "none", "agreement": "The functionals disagree on whether there is one.", "rev-vdW-DF2, if every adsorbate crowds every other": "none", "what the precursor's own deposition leaves of each window if its carbon can also become graphite with no barrier": {"optB88-vdW": "none"}, "self-limited growth, without the window's other conditions": {"rev-vdW-DF2": "375 to 400 °C", "r²SCAN+rVV10": "325 to 400 °C", "optB88-vdW": "350 to 400 °C", "RPBE": "none"}}}